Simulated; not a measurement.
{"formula": "Cd2TeSe", "space_group": "P-4m2", "property": "point defect", "of": {"defect": "F on Se's site"}, "method": {"name": "HSE06 supercell at one k-point, with the atoms held where r²SCAN+rVV10 left them after a search in PBEsol, and corrected for its size", "program": "VASP 6.6.1, with our DFT code for the band gap and the permittivities, and pydefect 0.10.1 for the correction", "known_error": "Twenty donors' levels were 0.13 eV from measured ones on average, but the eight deeper than 0.1 eV were 0.3 off and the worst 1.2."}, "notes": ["Charges from +1 to −1 were calculated, in a supercell of 48 atoms whose images lie 11.8 Å apart. There, at one mean-value k-point, away from Γ, VASP relaxed eleven defect structures with PBEsol, and then, with r²SCAN+rVV10, the best at each charge that the defect held. A relaxation stops, often at its first step in the second functional, once it is predicted to gain under 4 meV more in the first or 8 meV in the second, and that gain is counted. One that runs out of steps may have up to 50 meV left. The size correction (after Kumagai and Oba) uses a static permittivity of 10.3 to 10.4 by axis.", "Only the nearest neighbours are listed, so longer bonds may be left out.", "A shallow level's depth isn't the hybrid's own, since the model takes its mass and permittivity from the study in r²SCAN.", "The remaining notes are on the crystal's structure and ground state.", "Without spin–orbit coupling, a narrow gap in r²SCAN+rVV10 of a compound of Sb, Te, Hg or Tl can be too wide as well as too narrow.", "With spin–orbit coupling a gap in r²SCAN+rVV10 is usually too narrow, so it needn't be nearer the real one than the gap without."], "structure": {"cell": {"a": 4.47, "c": 6.284}, "sites": [["Cd", "2g", 0, 0.5, 0.2679], ["Te", "1a", 0, 0, 0], ["Se", "1c", 0.5, 0.5, 0.5]], "relaxed_in": "r²SCAN+rVV10", "starting_structure": "a calculated one from the Materials Project"}, "values": {"host_band_gap_eV": 1.35, "stable_charges": [1, 0], "transition_levels": [{"charges": "+1/0", "above_valence_band_eV": 1.34, "below_conduction_band_eV": 0.01, "kind": "shallow donor"}]}, "ground_state": {"method": "r²SCAN+rVV10", "program": "our DFT code", "energy_above_hull_meV_per_atom": 15, "magnetic_order": "none"}, "notes_on_the_results": {"notes": ["VASP then ran HSE06 on three of the defect's structures and on the perfect cell, with the atoms held. Those are the states that were stable in r²SCAN or might become so, and the hybrid hasn't tested any other charge. The valence-band top is the perfect cell's highest level, moved by r²SCAN's step from its k-point to the true top, and the gap of 1.4 eV is HSE06's by our DFT code. These values leave out spin–orbit coupling, which narrows the ground state's gap by 0.22 eV.", "As the Fermi level rises through the gap, the defect's charge goes from +1 to 0. (+1/0) is shallow: no deeper state of its electron was found, and a hydrogen-like model with a calculated band mass of 0.11 free-electron masses binds it by roughly 0.014 eV. No negative state was found to be stable in the gap (though the crossing (+1/−1) lies only 0.10 eV inside the conduction band).", "Counting from the valence-band top, the study from r²SCAN+rVV10's energies, in the same gap, has (+1/−1) at 1.23 eV.", "At a charge of +1, it has 3 Cd at 2.36 to 2.42 Å, where Se had 4 Cd at 2.67 Å (of which 1 Cd is now 4.14 Å away), and lies 0.7 Å off the site, and one Cd atom has moved 0.8 Å away from the defect's site."]}, "run_times": {"this_property": ["Our DFT code, r²SCAN single point, 2 runs (4 atoms): 7 s (72 k-points) and 9 s (294 k-points) on 4 vCPUs (AMD EPYC).", "Our DFT code, r²SCAN single point with band energies, 3 runs (4 atoms, 245 k-points): from 7 s (bands at 3 k-points) to 16 s (bands at 100 k-points) on 4 vCPUs (AMD EPYC), summing to 33 s.", "Our DFT code, HSE06 single point (4 atoms, 108 k-points): 19 s on 16 vCPUs (AMD EPYC).", "Our DFT code, r²SCAN DFPT Γ-point phonons, permittivity and Born charges with their ground state (4 atoms, 245 k-points, 1,296-point k-mesh for the density and further k-points of its own for the field's response): 25 s on 16 vCPUs (AMD EPYC).", "pydefect, finite-size charge corrections, 11 runs: 2 s each on 4 vCPUs (AMD EPYC), summing to 22 s.", "Its runs, timed or not, include those on the perfect crystal, and the semilocal search for the defect's structures."]}}